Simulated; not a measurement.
{"material": "AgAl", "family": "compounds of solder joints and wire bonds", "design": {"compound": "AgAl", "pad": "Ag", "solder": "Al"}, "formula": "AgAl", "started_from": "a structure of the plain compound from a list of calculated crystals, which a learned potential may have relaxed", "space_group_of_that_start": "R-3m", "method": "r²SCAN, at 0 K, with the cell and atoms relaxed and without spin–orbit coupling", "check_against_measurements": {"summary": "For plain compounds the change of volume passed its check against diffraction, where differences between two missed by 1.6 percentage points (root mean square, 106 crystals), or 2.1 for those of Fe and Co (19). Differences in the heat missed calorimetry's by 11 kJ for each mole of atoms on 44 crystals, and by 9 on 8 of Fe and Co. Young's modulus was compared with measurements on 15, one of them calculated in another structure, while Fe₃Al, tried later, gave no value. The energy above rivals is unchecked.", "properties": {"change of volume": {"bar": "met", "least_change_taken_as_resolved": "2.2 percentage points"}, "heat of reaction": {"bar": "missed, with an error in a change of 11 kJ for each mole of atoms, against a bar of 8 and 27 for predicting no change", "least_change_taken_as_resolved": "11.1 kJ/mol of atoms"}, "Young's modulus": {"bar": "missed, with an error in a ratio of a factor of 1.33, against a bar of 1.22 and 1.58 for predicting no change", "least_change_taken_as_resolved": "34%"}}}, "warnings": "The compound is in the lowest of the ordered structures that were tried, which isn't always the one that is known, and it may form only when hot or under pressure. Most measured compounds of Cu, Ni, Fe and Co give out more heat than is calculated, so a positive heat needn't mean that one doesn't form. The rivals are the elements and a list of binary compounds, calculated in the same way, with no solid solutions or ternary compounds. Phonons aren't tested.", "volume_change_on_forming_from_the_solid_elements_percent": -0.38, "heat_of_formation_kJ_per_mole_of_atoms": -2.31, "energy_above_its_rivals_kJ_per_mole_of_atoms": -2.31, "rivals_lowest_mixture_by_shares_of_the_atoms": {"Ag": 0.5, "Al": 0.5}, "largest_move_of_an_atom_on_relaxing_angstrom": 0.01, "largest_strain_of_the_cells_shape_percent": 0.8, "passes_the_test_of_stability": true, "test_of_stability": "On relaxing, no atom moves by over 0.6 Å and the cell's shape strains by at most 12%. The crystal also lies at most 5 kJ for each mole of atoms above its rivals, or, if the compound without additives already lies above its own rivals, at most 5 kJ more than that.", "volume_cubic_angstrom_per_atom": 16.537, "density_g_per_cm3": 6.771, "structure_before_relaxing": {"cell_angstrom": [[1.4874, 0.8587, 8.9594], [-1.4874, 0.8587, 8.9594], [0.0, -1.7175, 8.9594]], "symbols": ["Al", "Al", "Ag", "Ag"], "fractional_positions": [[0.62486, 0.62486, 0.62486], [0.37514, 0.37514, 0.37514], [0.12209, 0.12209, 0.12209], [0.87791, 0.87791, 0.87791]]}, "structure_after_relaxing": {"cell_angstrom": [[1.4633, 0.8448, 8.9178], [-1.4633, 0.8448, 8.9178], [-0.0, -1.6897, 8.9178]], "symbols": ["Al", "Al", "Ag", "Ag"], "fractional_positions": [[0.62536, 0.62536, 0.62536], [0.37464, 0.37464, 0.37464], [0.12224, 0.12224, 0.12224], [0.87776, 0.87776, 0.87776]]}, "hill_moduli_GPa": {"young": 103.3, "bulk": 101.5, "shear": 38.8}, "elastic_constants_in_the_relaxed_structures_axes_GPa": [[147.0, 82.3, 64.8, 7.3, 0.0, 0.0], [82.3, 147.0, 64.8, -7.3, 0.0, 0.0], [64.8, 64.8, 199.3, 0.0, -0.0, 0.0], [7.3, -7.3, 0.0, 38.6, 0.0, 0.0], [0.0, 0.0, -0.0, 0.0, 38.6, 7.3], [0.0, 0.0, 0.0, 0.0, 7.3, 32.4]], "elasticity": "Voigt order xx, yy, zz, yz, xz, xy, with engineering shears, from stresses under strains of about 1% with the atoms relaxed. The moduli are Hill's means for random grains.", "run_times": ["r²SCAN relaxation of the cell, 2 runs (4 atoms): 22 to 59 s each on 4 vCPUs (AMD EPYC).", "r²SCAN relaxation in a strained cell, 4 runs (4 atoms): 68 to 94 s each on 16 vCPUs (AMD EPYC, Intel Xeon).", "r²SCAN relaxation in a strained cell, 2 runs (4 atoms): 103 to 104 s each on 4 vCPUs (Intel Xeon).", "r²SCAN bands in the DFT code (4 atoms): 5 s on 16 vCPUs (AMD EPYC)."]}